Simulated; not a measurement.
{"formula": "BaAg2BiP", "space_group": "P4/nmm", "property": "plasma frequency and Fermi velocity", "method": {"name": "r²SCAN+rVV10", "program": "The DFT code and BoltzTraP2 26.3.1", "known_error": "In our tests on 28 metals, its plasma frequencies missed the measured ones by 13% in the median and were mostly too high, most of all in the magnets Fe and FeSn, at 1.7 and 2.6 times the measured."}, "notes": ["BoltzTraP2 interpolated the bands from 216 irreducible k-points. The sums over the Fermi surface are at 300 K, without spin–orbit coupling. The plasma frequency is Drude's, unscreened. All electrons are taken to have one mean free path λ, which isn't calculated. Correlations that make electrons heavier are left out."], "structure": {"origin_choice": 2, "cell": {"a": 4.65, "c": 11.474}, "sites": [["Ba", "2c", 0.25, 0.25, 0.2159], ["Ag", "2a", 0.75, 0.25, 0], ["Ag", "2c", 0.25, 0.25, 0.6659], ["Bi", "2b", 0.75, 0.25, 0.5], ["P", "2c", 0.25, 0.25, 0.8797]], "relaxed_in": "r²SCAN+rVV10", "starting_structure": "a calculated one from the Open Quantum Materials Database"}, "values": {"plasma_frequency_eV": 4.54, "rms_fermi_velocity_1e5_m_per_s": 9.45, "resistivity_times_mean_free_path_1e-16_ohm_m2": 25.0, "lowest_plasma_frequency_eV": 1.1, "highest_plasma_frequency_eV": 5.5, "resistivity_times_mean_free_path_along_best_axis_1e-16_ohm_m2": 17.2, "resistivity_times_mean_free_path_along_worst_axis_1e-16_ohm_m2": 256}, "ground_state": {"method": "r²SCAN+rVV10", "program": "dft", "energy_above_hull_meV_per_atom": 37, "magnetic_order": "none"}, "notes_on_the_results": {"notes": ["The plasma frequency is 5.50 eV in the ab plane and 1.10 along c, with a root mean square of 4.54. On their own k-mesh, these sums have 0.22 states per eV and atom at the Fermi level.", "The resistivity times λ is 17.2 × 10⁻¹⁶ Ω m² in the ab plane and 256 along c, with a harmonic mean of 25.0."]}, "run_times": {"this_property": ["r²SCAN+rVV10 single point with band energies, 5 runs (10 atoms, 196 k-points): from 6 s (bands at 40 k-points) to 20 s (bands at 320 k-points) on 16 vCPUs (AMD EPYC), summing to 61 s.", "BoltzTraP2, band interpolation and Boltzmann transport, 3 runs (10 atoms, 6 bands): from 5 s (40 irreducible k-points) to 6 s (92 irreducible k-points) on 4 vCPUs (AMD EPYC), summing to 16 s.", "Together these used 17 vCPU-minutes."]}}